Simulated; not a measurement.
{"formula": "Ti3Ir", "space_group": "Pm-3n", "property": "relaxed structure and ground state", "method": {"name": "HSEsol", "program": "dft", "in_general": "The crystal is relaxed with density functional theory in a plane-wave PAW code, using HSEsol, a hybrid of PBEsol with a quarter of exact exchange at short range, with spin. DFT starts from a learned potential's guess (PET-MAD or PET-OMat) where that lies near the starting structure, and from the starting structure too where the guess goes far. A few collinear magnetic orders are tried wherever a moment survives, and the relaxation keeps the starting symmetry unless such an order lowers it. All this is at 0 K, for perfectly ordered crystals, without zero-point energy, spin–orbit coupling, a Hubbard U or long-range dispersion forces. Here r²SCAN relaxes each crystal first and searches its magnetic orders. HSEsol then relaxes it again on a coarser k-mesh, and its energy is corrected to the usual mesh by the change that r²SCAN shows between the two. In HSE06, where we tested it, that leaves an error of about 2 meV per atom in an insulator, and up to 20 in a metal. Where both functionals give a crystal no moments and a gap of over 0.15 eV, and r²SCAN shows that the coarser mesh displaces its structure, that is corrected in the same way.", "caveats": ["In a magnetic alloy or element, HSEsol has several states of the d orbitals, and one of lower symmetry may lie below this one. In our tests in HSE06 one did in four of eight such metals, by 0.04 to 0.21 eV per atom. Opposed spins can themselves lower the symmetry and reach such a state, so the difference between the two orders may be off by as much.", "HSEsol keeps HSE06's screening length, which HSE06's authors chose partly by its agreement with 13 solids' measured band gaps."]}, "notes": ["In a magnetic alloy or element, HSEsol has several states of the d orbitals, and one of lower symmetry may lie below this one. In our tests in HSE06 one did in four of eight such metals, by 0.04 to 0.21 eV per atom. Opposed spins can themselves lower the symmetry and reach such a state, so the difference between the two orders may be off by as much.", "HSEsol began from r²SCAN's result, and ran on a coarser k-mesh. Its energy is corrected to the usual mesh by the change that r²SCAN shows between the two, which in a metal leaves it uncertain by 5 to 20 meV per atom."], "values": {"volume_Å3_per_atom": 15.18, "density_g_per_cm3": 9.18, "formation_energy_eV_per_atom": -0.64, "band_gap_eV": 0.0, "magnetic_order": "ferromagnetic", "net_spin_moment_μB_per_formula_unit": 1.3, "largest_atomic_spin_moment_μB": 0.33}, "structure": {"cell": {"a": 4.952}, "sites": [["Ti", "6c", 0.25, 0, 0.5], ["Ir", "2a", 0, 0, 0]], "relaxed_in": "HSEsol", "starting_structure": "a measured one from the Crystallography Open Database", "before_relaxation": {"space_group": "Pm-3n", "cell": {"a": 5.009}, "sites": [["Ti", "6c", 0.25, 0, 0.5], ["Ir", "2a", 0, 0, 0]]}}, "measured": ["Measured at an unlisted temperature: a = 5.009 Å (Eremenko et al., Soviet Powder Metallurgy and Metal Ceramics 5, 487, 1966; COD 1537950). The relaxed volume is 3.4% smaller."], "notes_on_the_results": {"notes": ["Relaxed Ti₃Ir: space group Pm-3n, 8 atoms in the primitive cell, 15.18 Å³ per atom, 9.18 g/cm³", "Neighbours: Ti has 10 Ti (2 at 2.48 and 8 at 3.03 Å) and 4 Ir at 2.77 Å. Ir has 12 Ti at 2.77 Å [icosahedron].", "Formation energy: −0.640 eV per atom, from ω-Ti (space group P6/mmm, ferrimagnetic in the lowest state that our search found in HSEsol, unlike the real metal; HSEsol puts this form 27 meV per atom lower than hcp Ti) and fcc Ir (space group Fm-3m).", "Magnetism: ferromagnetic, with a net moment of 1.30 μB per formula unit (μ₀M = 0.249 T). The moments within atomic spheres, whose radii are about 0.4 of each atom's shortest bond and so grow with it, are Ti 0.33, Ir −0.06 μB. r²SCAN searched the magnetic orders from 11 collinear starts, and its best with opposed spins was then relaxed in HSEsol too. In HSEsol that lies 3.0 meV per Ti above parallel spins, give or take 27 on these k-meshes, which is too little to rank them. In r²SCAN itself, the best order with opposed spins lies 4.1 meV per Ti below parallel spins.", "r²SCAN had relaxed the crystal to 15.66 Å³ per atom.", "Band gap (HSEsol): none, so it is a metal."]}, "run_times": {"this_calculation": ["r²SCAN single point, 10 runs (8 atoms): from 3 s (256 k-points, light settings) to 53 s (686 k-points, spin-polarised) on 4 vCPUs (AMD EPYC), summing to 2.2 min.", "r²SCAN single point (16 atoms, 128 k-points, spin-polarised, light settings): 9 s on 16 vCPUs (AMD EPYC).", "r²SCAN relaxation (8 atoms, 500 k-points, spin-polarised, 4 steps): 6 s on 16 vCPUs (AMD EPYC).", "r²SCAN single point, 6 runs (spin-polarised, light settings): from 35 s (8 atoms, 256 k-points) to 69 s (16 atoms, 128 k-points) on 4 vCPUs (AMD EPYC), summing to 4.9 min.", "r²SCAN single point (16 atoms, 128 k-points, spin-polarised, light settings): 16 s on 16 vCPUs (AMD EPYC).", "HSEsol single point, 4 runs (8 atoms, 5×5×5 k-mesh, spin-polarised): 33 s to 5.6 min each on 16 vCPUs (AMD EPYC), summing to 9.6 min.", "HSEsol relaxation, 2 runs (8 atoms, 5×5×5 k-mesh, spin-polarised): 3.6 min (5 steps) and 8.7 min (7 steps) on 16 vCPUs (AMD EPYC).", "Together these used 6.4 vCPU-hours."]}}